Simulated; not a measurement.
{"formula": "Tb3Pd7P4", "space_group": "C2/m", "property": "surface energy and work function", "of": {"face": "(0 0 1)", "termination": "half a plane of Pd, with Pd at 0.61 Å and Tb at 1.34 Å beneath it as cut"}, "method": {"name": "r²SCAN on a slab", "program": "our DFT code", "known_error": "In our r²SCAN tests, work functions were 0.2 eV too low on average and up to 0.7 (37 faces of 16 crystals), and five elements' mean surface energies within 21% of measurement; compounds' are untested."}, "notes": ["The surface stress is rough: in our test on one face of a metal, it went from 0.8 to 1.9 N/m with the mesh and the thickness.", "The cut leaves half of one plane on each side, and a face that ends in a whole plane can have very different values.", "The slab is bare and stoichiometric. A learned potential (PET-OMat) chose its cut and starting positions, from which r²SCAN relaxed it. A reconstruction may have been missed, and no other thickness was tried.", "The remaining notes are on the crystal's structure and ground state.", "Tb is calculated as trivalent, with its 4f electrons held in the core, so their moment and levels are left out. Its PAW file is pslibrary's, regenerated with an added f projector that was set by agreement with VASP."], "values": {"surface_energy_J_per_m2": 1.31, "work_function_eV": 3.76, "tensile_surface_stress_averaged_over_directions_N_per_m": 0.2, "outer_atoms_move_out_from_slab_middle_A": {"Pd": -0.21}}, "structure": {"cell": {"a": 15.342, "b": 3.994, "c": 9.37, "beta": 125.7}, "sites": [["Tb", "2a", 0, 0, 0], ["Tb", "4i", 0.3197, 0, 0.3236], ["Pd", "2c", 0, 0, 0.5], ["Pd", "4i", 0.1671, 0, 0.4193], ["Pd", "4i", 0.3044, 0, 0.9698], ["Pd", "4i", 0.4906, 0, 0.7161], ["P", "4i", 0.1057, 0, 0.8193], ["P", "4i", 0.3412, 0, 0.7466]], "relaxed_in": "r²SCAN", "starting_structure": "a calculated one from the Materials Project", "slab": {"atoms": 56, "thickness_A": 15.2, "surface_cell": {"a": 3.99, "b": 15.34, "gamma": 90.0}}}, "ground_state": {"method": "r²SCAN", "program": "our DFT code", "energy_above_hull_meV_per_atom": 1, "magnetic_order_without_4f_moments": "none"}, "notes_on_the_results": {"notes": ["The cut breaks 26.1 Tb–Pd (3.01 to 3.04 Å), 16.3 Pd–Pd (2.87 to 3.07 Å) and 9.8 Pd–P (2.43 to 2.64 Å) bonds per nm², for the two new faces together.", "Another cut of this face gives 1.31 J/m², as the mean of its two sides."]}, "run_times": {"this_property": ["The learned potential PET-OMat, first guess at the structure, which DFT may not use (14 atoms): 12 s on 4 vCPUs (AMD EPYC).", "The learned potential PET-OMat, screening and relaxations of candidate slabs, 3 runs (at most 112 atoms): from 45 s (1 face) to 7.3 min (14 faces) on 16 vCPUs (AMD EPYC), summing to 9.7 min.", "Our DFT code, r²SCAN relaxation in a fixed cell, 4 runs (cell with vacuum): from 61 s (28 atoms, 50 k-points, 5 steps) to 2.1 min (70 atoms, 15 k-points, 5 steps) on 16 vCPUs (AMD EPYC), summing to 6.3 min.", "Our DFT code, r²SCAN single point, 8 runs: from 51 s (14 atoms, 882 k-points) to 2.4 min (28 atoms, 504 k-points) on 16 vCPUs (AMD EPYC), summing to 12 min.", "Together these used 7.4 vCPU-hours.", "These runs were for 4 cuts of its faces together."]}}